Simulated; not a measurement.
{"formula": "AgInS2", "space_group": "R-3m", "property": "lattice thermal conductivity", "of": {"temperature_K": 600}, "method": {"name": "the phonons' Boltzmann equation with three-phonon, four-phonon and isotope scattering, and wave-like tunnelling between branches, on forces from r²SCAN", "program": "The DFT code, phono3py 4.13 and FourPhonon 1.3, with our own scripts for the force constants", "known_error": "In our tests near 300 K, some in PBEsol, crystals that were too anharmonic for this method or had imaginary modes came out at 0.3 to 4 times the measured value."}, "notes": ["The crystal is taken as perfectly ordered, and any mixing of its elements on one kind of site, as in a solid solution, would usually lower the conductivity, and greatly if their masses differ widely.", "Wavevectors q are in the reciprocal axes of the conventional cell.", "The remaining notes are on the crystal's structure and ground state.", "A crystal with this formula and space group has been made, but this one began from another, predicted structure, and needn't have the same arrangement of atoms.", "r²SCAN puts Cu's and Ag's filled d levels too high, so such a compound's gap is typically 0.6 to 1.1 eV too narrow, and can close."], "caution": "Some of these results are doubtful; see the notes after them.", "values": {"conductivity_W_per_m_K": null}, "structure": {"cell": {"a": 3.852, "c": 22.443}, "sites": [["Ag", "3a", 0, 0, 0], ["In", "3b", 0, 0, 0.5], ["S", "6c", 0, 0, 0.1046]], "relaxed_in": "r²SCAN", "starting_structure": "a calculated one from the Alexandria database"}, "ground_state": {"method": "r²SCAN", "program": "dft", "energy_above_hull_meV_per_atom": 43, "magnetic_order": "none"}, "notes_on_the_results": {"notes": ["The conductivity isn't settled, since at 600 K the calculated widths of its phonons are on average 8.9% of their frequencies, and we trust this perturbation theory only up to 8%. Without four-phonon scattering, whose calculated rates are unsure once they are so high, the mean width would be 4.4%. The fitted force constants give no imaginary phonon.", "The solution itself came to 1.78 W/(m K), as a mean over directions. That and the figures below may be far off, and count as no values. In our tests, crystals that were too anharmonic mostly came out at 0.4 to 0.9 times their measured conductivities, but CuI at 4 times. The force constants were fitted to the forces in 108 randomly displaced supercells, with Born charges found by perturbation theory with r²SCAN.", "By direction, the solution came to 1.61 W/(m K) in the plane of a and b, and 2.10 along c.", "The heat capacity is 1.69 MJ/(m³ K). In displacements as large as classical thermal motion's, the cubic forces are 29% of the harmonic ones. The strongest bonds set that figure, which says little of a loosely held atom. Over all the modes, most of which carry little heat, the phonons' widths are on average 8.9% of their frequencies, and would be 4.4% without four-phonon scattering. Four-phonon collisions make 29% of the scattering of those that carry the heat.", "Half of the heat is carried by phonons below 63 cm⁻¹, and nine tenths below 169, in a spectrum that reaches 393 and whose widest gap runs from 282 to 331. Half is carried by free paths of over 6.0 nm, in modes that hold 3.5% of the heat capacity. Half is carried by phonons that are faster than 2.2 km/s, and half by those that live longer than 2.4 ps. These medians follow whichever modes still carry the heat, so more scattering can raise them.", "By frequency, in steps of 25 cm⁻¹ from zero, the shares of the heat are 18, 21, 19, 17, 10, 2, 3, 1, 3 and 3%, with 2% above 250. By branch, counted from the lowest at each wavevector, the first 6 carry 17, 15, 14, 19, 22 and 4%, and the other 6 together 10%.", "These are the 8 modes with the largest shares of the heat on this mesh of 3,969 wavevectors, each with its number of equivalent wavevectors, its frequency, speed and lifetime, and their joint share: branch 3 at q = (1/21, 0, 0), ×6, 18 cm⁻¹, 3.5 km/s, 19 ps, 1.7%; branch 2 at q = (2/21, 1/21, 1/3), ×12, 27 cm⁻¹, 3.3 km/s, 14 ps, 1.3%; branch 2 at q = (1/21, 1/21, 1/3), ×12, 25 cm⁻¹, 2.5 km/s, 22 ps, 1.3%; branch 1 at q = (1/21, 1/21, 1/3), ×12, 18 cm⁻¹, 2.1 km/s, 27 ps, 1.2%; branch 2 at q = (1/21, 0, 0), ×6, 10 cm⁻¹, 2.1 km/s, 33 ps, 1.0%; branch 2 at q = (2/21, 0, 1/3), ×6, 26 cm⁻¹, 3.3 km/s, 18 ps, 0.9%; branch 1 at q = (1/21, 1/21, 2/3), ×12, 19 cm⁻¹, 2.2 km/s, 19 ps, 0.9%; branch 1 at q = (1/21, 0, 1/3), ×6, 10 cm⁻¹, 2.0 km/s, 33 ps, 0.8%. The modes nearest Γ also stand for the longer waves that the mesh misses, so their shares, and those of the lowest frequencies, depend on the mesh. The four-phonon rates are sampled at random, so the lifetime and share of a mode that is scattered mostly that way can be far off.", "It would be 68% higher without four-phonon scattering, the same with one isotope of each element, and the same by relaxation times, which treat every collision as resisting the flow. The rise without four-phonon scattering is more than those collisions' share suggests, partly since it rests on modes with little other scattering, which are sampled coarsely. Tunnelling between modes gives 8% of it, or 0.14 W/(m K), which is left out of the shares of the heat above. Our own correction for the longest sound waves, which phono3py's mesh samples poorly, gives 3% of the conductivity. In grains of 100 nm, whose walls scatter every phonon, it is 1.58 W/(m K), or 89% as much. That includes 0.15 W/(m K) of tunnelling, which was calculated again with the walls' scattering added to the modes' widths. Of the heat in those grains, tunnelling aside, half is carried below 69 cm⁻¹ and nine tenths below 196, and the lowest three branches carry 42%. With tunnelling, the conductivity within such a grain is 1.43 W/(m K) along a, 1.43 along b and 1.90 along c. Tunnelling isn't calculated again for the mean values without four-phonon scattering and with one isotope of each element, but is held at 0.14 W/(m K).", "By the fitted force constants, the lowest optical mode at Γ is 54 cm⁻¹, moving the atoms mostly perpendicular to c, with 62% of its kinetic energy on Ag and 31% on In; and the lowest mode of the waves that double the cell, at q = (0, 0, 3/2), is 9 cm⁻¹, moving the atoms mostly perpendicular to c, with 66% of its kinetic energy on In and 34% on S. Under 40 cm⁻¹ the fit can be off by tens of cm⁻¹, and can hide a weak instability. A mode can be low because its atoms are heavy, so these shares needn't show which atom is held most loosely.", "At 600 K its phonons are strongly damped. Heat then also shifts their frequencies, which is left out, and can change the value by a third or more.", "In its harmonic spectrum, by frozen waves, a mode at Γ or on the zone's boundary is too soft, beside the calculation's noise, to be sure of its frequency or that it's real.", "The remaining notes are on the crystal's structure and ground state.", "The crystal lies 43 meV per atom above another structure of this formula, a measured one (COD 1509402) in space group I-42d."]}, "run_times": {"this_property": ["Drawing of randomly displaced supercells: 1 s on 4 vCPUs (AMD EPYC).", "r²SCAN single point, 26 runs (32 atoms): from 6 s (12 k-points) to 18 s (24 k-points) on 16 vCPUs, summing to 4.8 min.", "r²SCAN single point, 86 runs: from 8 s (20 atoms, 12 k-points) to 32 s (24 atoms, 18 k-points) on 4 vCPUs (AMD EPYC), summing to 25 min.", "r²SCAN DFPT permittivity and Born charges with their ground state (4 atoms, 196 k-points, further k-points of its own for the field's response): 26 s on 4 vCPUs (AMD EPYC).", "phono3py and FourPhonon, phonon Boltzmann transport with three-phonon scattering and randomly sampled four-phonon processes, after a fit of force constants to given forces (4 atoms, 3,969 three-phonon q-points): 4.6 min on 16 vCPUs (AMD EPYC).", "Together these used 4.2 vCPU-hours."]}}